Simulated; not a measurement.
{"formula": "NaPbFeO4", "space_group": "Pmc2_1", "property": "orbital make-up of the electronic states", "method": {"name": "r²SCAN+U (U = 2.5 eV on Fe), with Löwdin's projections of the states", "program": "our DFT code", "known_error": "In our tests on eleven compounds of Cr to Ni, VASP's U, which acts on other orbitals than our DFT code's, gave the d states 1 to 9 points more of the valence edge, in one made the lowest empty state another band's, and moved the d states' centre up by up to 0.4 eV and the anion's p down by up to 0.6 in the five where those were compared, while another choice of orbitals often changes a share by 10 to 60% of itself."}, "notes": ["Our DFT code projects the states on free atoms' orbitals, made orthogonal by Löwdin's method, and our own script averages over energy, so counts and shares are approximate.", "A shell's centre is the mean energy of the middle 80% of its filled states, over all its element's atoms, and its marks are the means around their 10% and 90% points. Its count includes its share of the bonds, so a formally empty shell has one too.", "What a shell has below the lowest energy that is counted, as in the 2s bands of N, O and F, is left out, so its count can be short.", "Energies are from the valence-band top, and states are counted down to −12 eV, or −17 for Pb 6s. A shell may have gaps between its marks, so its centre is a mean and needn't be a level. Weight in a distant band can pull a mark far out, and the centre too.", "The U lowers the filled states of the shell that it acts on and raises the empty ones, so these figures depend on its size.", "The shares of the highest filled and the lowest empty state are means over any states that are degenerate with them. Those within 0.3 eV can differ, since a flatter band nearby can outweigh that state.", "The rest of the states lies in shells that aren't named, such as most elements' outer s, or in no orbital, as between the atoms. Most metals' empty p shells aren't projected on, so their neighbours' counts and shares take in part of that weight.", "These states are calculated without spin–orbit coupling, which would split Pb 6p.", "The remaining notes are on the crystal's structure and ground state.", "In our tests on oxides, the gap in r²SCAN with a U missed measured ones by 0.5 eV on average, and was about as often too wide as too narrow.", "r²SCAN+U can choose the wrong magnetic order, or give one to a crystal that really has none."], "structure": {"cell": {"a": 3.179, "b": 11.171, "c": 9.483}, "sites": [["Na", "2a", 0, 0.0957, 0], ["Na", "2b", 0.5, 0.3946, 0.4869], ["Pb", "2a", 0, 0.1417, 0.6772], ["Pb", "2a", 0, 0.3499, 0.161], ["Fe", "2b", 0.5, 0.1387, 0.3258], ["Fe", "2b", 0.5, 0.3678, 0.81], ["O", "2a", 0, 0.0338, 0.2742], ["O", "2a", 0, 0.2559, 0.365], ["O", "2a", 0, 0.3347, 0.6704], ["O", "2a", 0, 0.4065, 0.9431], ["O", "2b", 0.5, 0.0872, 0.5313], ["O", "2b", 0.5, 0.1879, 0.8289], ["O", "2b", 0.5, 0.2176, 0.1296], ["O", "2b", 0.5, 0.4665, 0.2316]], "relaxed_in": "r²SCAN+U (U = 2.5 eV on Fe)", "starting_structure": "a guess, made by putting other elements into another crystal's structure, and relaxing or resizing it with learned potentials"}, "values": {"filled_shells": {"Pb 6s": {"electrons_per_atom": 0.9, "centre_eV": -7.38, "lower_mark_eV": -7.9, "upper_mark_eV": -5.4}, "Pb 6p": {"electrons_per_atom": 0.9, "centre_eV": -3.75, "lower_mark_eV": -5.5, "upper_mark_eV": -2.0}, "Fe 3d": {"electrons_per_atom": 5.6, "centre_eV": -5.73, "lower_mark_eV": -6.7, "upper_mark_eV": -1.9}, "O 2p": {"electrons_per_atom": 5.0, "centre_eV": -2.42, "lower_mark_eV": -5.3, "upper_mark_eV": -0.7}}, "shares_within_0.3_eV_of_the_valence_band_top_percent": {"O 2p": 83, "Fe 3d": 13, "Pb 6p": 1, "the rest": 3}, "shares_within_0.3_eV_of_the_conduction_band_bottom_percent": {"O 2p": 37, "Pb 6s": 24, "Fe 3d": 5, "Pb 6p": 2, "the rest": 33}, "shares_of_the_highest_filled_state_percent": {"O 2p": 83, "Fe 3d": 12, "Pb 6s": 1, "Pb 6p": 1, "the rest": 3}, "shares_of_the_lowest_empty_state_percent": {"O 2p": 32, "Pb 6s": 23, "Fe 3d": 4, "Pb 6p": 2, "the rest": 39}}, "ground_state": {"method": "r²SCAN+U", "program": "our DFT code", "energy_above_hull_meV_per_atom": 27, "magnetic_order": "antiferromagnetic"}, "run_times": {"this_property": ["Our DFT code, r²SCAN+U single point with density of states (56 atoms, 36 k-points, 270-point k-mesh for the density of states, spin-polarised): 8.4 min on 16 vCPUs (Intel Xeon)."]}}